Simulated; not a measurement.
{"formula": "NbPd6Sb", "space_group": "P4/mmm", "property": "Mössbauer parameters", "of": {"nucleus": "121Sb"}, "method": {"name": "r²SCAN", "program": "dft", "known_error": "In our tests its isomer shifts missed 16 measured ones by 0.5 mm/s on average, and its quadrupole couplings missed 83 measured ones of various elements, three of them Sb's, by 10% in the median."}, "notes": ["The parameters are for atoms at rest. Velocities are for the γ ray of 37.13 keV. The coupling is eQVzz, for the ground level's tabulated quadrupole moment Q of −543 mb (Stone, IAEA, INDC(NDS)-0833, 2021).", "The isomer shift is against InSb, from the density at the nucleus by a straight line that is fitted to the measured shifts of 16 sites. In our tests that line put InSb itself at +0.47 mm/s, and not at zero. How well it ranks similar crystals hasn't been tested.", "Spin–orbit coupling is left out, which can move the gradients at and beside Sb. In our tests it moved some heavy elements' by next to nothing, and Bi's in Bi₂Se₃ by over half."], "caution": "Some of these results are doubtful; see the notes after them.", "structure": {"cell": {"a": 3.97, "c": 8.034}, "sites": [["Nb", "1a", 0, 0, 0], ["Pd", "1c", 0.5, 0.5, 0], ["Pd", "1d", 0.5, 0.5, 0.5], ["Pd", "4i", 0, 0.5, 0.2362], ["Sb", "1b", 0, 0, 0.5]], "relaxed_in": "r²SCAN", "starting_structure": "a calculated one from the Alexandria database"}, "values": {"sites": {"Sb": {"isomer_shift_mm_per_s": 1.18, "quadrupole_coupling_mm_per_s": -0.55, "Vzz_1e21_V_per_m2": 1.26, "asymmetry": 0, "Vzz_axis": "along c"}}}, "ground_state": {"method": "r²SCAN", "program": "dft", "energy_above_hull_meV_per_atom": 50, "magnetic_order": "none"}, "notes_on_the_results": {"notes": ["At Sb, a coarser mesh of k-points changes the quadrupole coupling by 0.06 mm/s.", "By Löwdin's projections, Sb's valence shell holds 1.60 s and 3.38 p electrons, of which the p orbital along the axis of Vzz holds 1.14 electrons, and the two across it 1.12 each on average. These counts move charge from anions to cations, so they compare only between sites with like neighbours, and to about 0.03 electron. In our tests an imbalance of under 0.2 electron followed the gradient poorly. In a few test crystals an s electron was worth about −19 mm/s of shift, and a p electron +1."]}, "run_times": {"this_property": ["r²SCAN single point with electric field gradients (8 atoms, 3,150 k-points): 15 s on 16 vCPUs (AMD EPYC).", "r²SCAN single point with electric field gradients (8 atoms, 1,440 k-points): 32 s on 4 vCPUs (AMD EPYC).", "r²SCAN single point (8 atoms, 648 k-points): 23 s on 4 vCPUs (AMD EPYC).", "Together these used 7.7 vCPU-minutes."]}}